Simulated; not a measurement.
{"formula": "Nd2(C2O4)(HPO3)2·4H2O", "space_group": "P-1", "property": "refractive index and optical absorption", "method": {"name": "r²SCAN by independent particles, moved to HSE06's gap, without excitons, local fields, phonons or spin–orbit coupling", "program": "our DFT code"}, "notes": ["Local fields, which are strong in a molecule or a molecular ion, would lower the index most along its bonds, and can halve the birefringence, though they hardly changed a carbonate's. The 4f electrons of Nd are held in the core, so every transition from or to them is missing, and the real crystal can absorb light below these onsets.", "The remaining notes are on the crystal's structure and ground state.", "Nd is calculated as trivalent, with its 4f electrons held in the core, so their moment and levels are left out. Its PAW file is pslibrary's, regenerated with an added f projector that was set by agreement with VASP.", "The gap in r²SCAN is usually too narrow, but the 4f levels that are left out, above all Pr's and Tb's, can really lie inside a wide gap, and make the real one narrower still."], "values": {"refractive_index_at_long_wavelengths": 1.59, "electronic_permittivity": 2.52, "refractive_index_at_589_nm": 1.6, "refractive_index_at_589_nm_by_polarisation": {"at 47° from b": 1.54, "at 43° from b": 1.61, "at 38° from c": 1.65}, "birefringence_at_long_wavelengths": 0.101, "birefringence_at_589_nm": 0.107, "abbe_number": 61, "onset_of_direct_absorption_at_1_per_μm_eV": 6.07, "onset_above_band_gap_eV": 0.45, "onset_of_direct_absorption_at_10_per_μm_eV": 6.5, "direct_absorption_at_589_nm_per_μm": 0, "efficiency_of_an_ideal_solar_cell_0.5_μm_thick_by_direct_absorption_percent": 0.0}, "structure": {"cell": {"a": 6.652, "b": 7.042, "c": 7.626, "alpha": 110.03, "beta": 94.66, "gamma": 90.2}, "sites": [["Nd", "2i", 0.1308, 0.2245, 0.4358], ["H", "2i", 0.1745, 0.5182, 0.8327], ["H", "2i", 0.2862, 0.332, 0.8677], ["H", "2i", 0.386, 0.7137, 0.3024], ["H", "2i", 0.5565, 0.16, 0.9382], ["H", "2i", 0.5316, 0.7623, 0.87], ["C", "2i", 0.0676, 0.9115, 0.0011], ["P", "2i", 0.3282, 0.7476, 0.4824], ["O", "2i", 0.0606, 0.7609, 0.8528], ["O", "2i", 0.1743, 0.9316, 0.1495], ["O", "2i", 0.1811, 0.5742, 0.4705], ["O", "2i", 0.2016, 0.9389, 0.5384], ["O", "2i", 0.2054, 0.3759, 0.7755], ["O", "2i", 0.4384, 0.221, 0.9987], ["O", "2i", 0.4811, 0.2357, 0.3895]], "relaxed_in": "r²SCAN", "starting_structure": "a measured one from the Crystallography Open Database"}, "ground_state": {"method": "r²SCAN", "program": "our DFT code", "energy_above_hull_meV_per_atom": 114, "magnetic_order_without_4f_moments": "none"}, "notes_on_the_results": {"notes": ["Every transition is moved up by 1.33 eV, which makes the least direct gap 5.62 eV, as in HSE06. That is also its band gap.", "The transition across r²SCAN's least direct gap, at Γ, is forbidden or nearly so: its Kane energy 2|p|²/m is under 0.01 eV. The first transition at that point whose mean Kane energy is 1 eV or more lies 1.35 eV higher.", "Direct absorption that is under 1 per μm, but can still matter in a thick piece, begins at the least direct gap of 5.62 eV.", "Some polarisation reaches 1 per μm at 5.64 eV, and each has done so by 6.66 eV. But they don't all reach it at once until 6.86 eV.", "Up to 13 eV, the mean ε₂, smoothed, has peaks of 0.82 at 7.1 eV, 2.8 at 9.5 eV and 2.7 at 10.7 eV.", "The onsets share the error of HSE06's gap. In our tests on crystals other than halides to which it gave 4 to 6 eV, HSE06 missed 14 measured band gaps by 0.4 eV on average, nearly always too narrow, and 28 edges of absorption by as much, either way."], "on_the_method": {"known_error": "We have no test with 4f electrons held in the core, and in our tests on 54 other crystals with direct gaps over 1.2 eV, it missed the refractive index measured below the gap by 3% on average."}}, "run_times": {"this_property": ["Our DFT code, HSE06 single point with band energies (30 atoms, 18 k-points, bands at 6 k-points): 2.1 min on 16 vCPUs (AMD EPYC).", "Our DFT code, r²SCAN single point with independent-particle optics, 2 runs (30 atoms, 60 k-points): 15 s (1 k-point for the optics, 58 empty bands) and 4.3 min (88 empty bands) on 16 vCPUs (AMD EPYC).", "Together these used 1.8 vCPU-hours."]}}